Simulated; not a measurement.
{"formula": "C22H16O2", "space_group": "Pc", "property": "effective masses", "method": {"name": "r²SCAN+rVV10 without spin–orbit coupling or phonons, as the bare bands' conductivity masses, averaged over each edge's carriers at 300 K", "program": "The DFT code and BoltzTraP2 26.3.1", "known_error": "We have no test on crystals of molecules or on bands as narrow as its electrons', whose masses depend strongly on the functional, and whose real carriers often hop as small polarons."}, "notes": ["A carrier's mass is the harmonic mean over directions.", "The distance to the next band is the least at one k-point, among the states within 0.1 eV of the edge.", "A density-of-states mass gives the effective density of states at 300 K, and can lie under the conductivity mass where a band isn't parabolic.", "Values are capped at 50 mₑ. A heavier mass is only rough, and the interpolation's noise can make it far too light.", "Coordinates of k are in the reciprocal axes of the conventional cell.", "The remaining notes are on the crystal's structure and ground state.", "In a crystal of molecules, the gap in r²SCAN+rVV10 was typically 35 to 45% narrower than by G₀W₀ in our tests."], "structure": {"cell": {"a": 15.93, "b": 7.058, "c": 6.86, "beta": 103.18}, "sites": [["C", "2a", 0, 0.0382, 0], ["C", "2a", -0.0004, 0.4041, 0.8448], ["C", "2a", 0.0762, 0.124, 0.9912], ["C", "2a", 0.0769, 0.3099, 0.9121], ["C", "2a", 0.1589, 0.3981, 0.8972], ["C", "2a", 0.169, 0.4089, 0.3985], ["C", "2a", 0.2289, 0.2815, 0.874], ["C", "2a", 0.2471, 0.3234, 0.3763], ["C", "2a", 0.3031, 0.3629, 0.8517], ["C", "2a", 0.3802, 0.2609, 0.8171], ["C", "2a", 0.4464, 0.2048, 0.1831], ["C", "2a", 0.4565, 0.2604, 0.9946], ["C", "2a", 0.5173, 0.1912, 0.3437], ["C", "2a", 0.5387, 0.304, 0.9694], ["C", "2a", 0.5993, 0.2326, 0.317], ["C", "2a", 0.6098, 0.2887, 0.1297], ["C", "2a", 0.7645, 0.1398, 0.8654], ["C", "2a", 0.7646, 0.3263, 0.7917], ["C", "2a", 0.8406, 0.0444, 0.9339], ["C", "2a", 0.8406, 0.4142, 0.784], ["C", "2a", 0.9201, 0.1313, 0.9304], ["C", "2a", 0.9202, 0.3192, 0.8524], ["H", "2a", -0.0001, 0.1035, 0.5614], ["H", "2a", -0.0014, 0.4555, 0.2795], ["H", "2a", 0.1189, 0.3124, 0.4186], ["H", "2a", 0.1368, 0.0512, 0.0477], ["H", "2a", 0.2242, 0.1288, 0.8678], ["H", "2a", 0.3603, 0.1153, 0.777], ["H", "2a", 0.3825, 0.1731, 0.2045], ["H", "2a", 0.3993, 0.3248, 0.6886], ["H", "2a", 0.5085, 0.1465, 0.4891], ["H", "2a", 0.5469, 0.3494, 0.8236], ["H", "2a", 0.6549, 0.2221, 0.4418], ["H", "2a", 0.6737, 0.3191, 0.1077], ["H", "2a", 0.7036, 0.0724, 0.8678], ["H", "2a", 0.7038, 0.4001, 0.7416], ["H", "2a", 0.8407, 0.0989, 0.4916], ["H", "2a", 0.841, 0.4426, 0.226], ["O", "2a", 0.2638, 0.1551, 0.3742], ["O", "2a", 0.3128, 0.4472, 0.3553]], "relaxed_in": "r²SCAN+rVV10", "starting_structure": "a measured one from the Crystallography Open Database"}, "values": {"electron_mass_mₑ": 11, "electron_masses_by_direction_mₑ": {"along b": 6.3, "along c": 8.5, "normal to the bc plane": "over 50"}, "electron_density_of_states_mass_mₑ": 5.7, "effective_density_of_conduction_states_at_300_K_per_cm3": 3.4e+20, "conduction_bottom_at": "zone-boundary point k = (0.5, 0.5, 0)", "distance_to_the_next_conduction_band_eV": 0.02, "hole_mass_mₑ": 2.2, "hole_masses_by_direction_mₑ": {"along c": 1.3, "along b": 1.7, "normal to the bc plane": "over 50"}, "hole_density_of_states_mass_mₑ": 2.4, "effective_density_of_valence_states_at_300_K_per_cm3": 9.5e+19, "valence_top_at": "zone-boundary point k = (0.5, 0, 0)", "distance_to_the_next_valence_band_eV": 0.24}, "ground_state": {"method": "r²SCAN+rVV10", "program": "dft", "energy_above_hull_meV_per_atom": 179, "magnetic_order": "none"}, "notes_on_the_results": {"notes": ["Electrons, whose edge lies at the zone-boundary point k = (0.5, 0.5, 0): 6.32 mₑ along b, 8.51 along c and 140 normal to the bc plane, with a harmonic mean of 10.6. Their density-of-states mass, with all bands and valleys, is 5.73 mₑ. At the edge's own wavevector, the next band lies 0.23 eV higher. Among the states within 0.1 eV of the edge, that vertical distance falls to about 0.02 eV.", "Holes, whose edge lies at the zone-boundary point k = (0.5, 0, 0): 1.31 mₑ along c, 1.66 along b and 2000 normal to the bc plane, with a harmonic mean of 2.20. Their density-of-states mass, with all bands and valleys, is 2.43 mₑ. At the edge's own wavevector, the next band lies 0.40 eV lower. Among the states within 0.1 eV of the edge, that vertical distance falls to about 0.24 eV."]}, "run_times": {"this_property": ["r²SCAN+rVV10 single point with band energies, 5 runs (80 atoms, 18 k-points): from 86 s (bands at 26 k-points) to 5.2 min (bands at 320 k-points) on 16 vCPUs (Intel Xeon), summing to 16 min.", "BoltzTraP2, band interpolation and Boltzmann transport (80 atoms, 5 bands, 244 irreducible k-points): 3 s on 4 vCPUs (AMD EPYC).", "Together these used 4.2 vCPU-hours."]}}